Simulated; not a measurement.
{"formula": "MgZn7Se8", "space_group": "F-43m", "property": "point defect", "of": {"defect": "interstitial H"}, "method": {"name": "r²SCAN supercell at one k-point, searched from several starting structures in PBEsol, corrected for its size, and set against HSE06's band edges, with the energies of the states that are stable or nearly so from a larger supercell of 128 atoms", "program": "VASP 6.6.1, with our DFT code for the band edges and the permittivity, and pydefect 0.10.1 for the correction", "known_error": "Hydrogen's levels were 0.07 eV from measured ones on average in eight semiconductors; formation energies were 0.5 eV off for Schottky and Frenkel pairs, nearly all in halides, and a like calculation of neutral oxygen vacancies was 0.8 eV off; those tests had no larger supercell."}, "notes": ["H₂ is taken as no richer than at 1000 K and 1 bar, and all else is at 0 K.", "Only its likeliest places were calculated, so a lower one may have been missed. Only the nearest neighbours are listed, so longer bonds may be left out. HSE06 often makes so wide a gap too narrow, by a few tenths of an eV or, in the widest, by over 2 eV, so levels may lie further from one edge or both than is given, and one just inside the true gap may be missed. The edges' error also passes into the formation energies of charged states, and of those with a shallow or localised carrier.", "The remaining notes are on the crystal's structure and ground state.", "The gap in r²SCAN is typically 20 to 30% too narrow, by our tests."], "structure": {"cell": {"a": 11.402}, "sites": [["Mg", "4a", 0, 0, 0], ["Zn", "4b", 0.5, 0.5, 0.5], ["Zn", "24g", 0, 0.25, 0.25], ["Se", "16e", 0.128, 0.128, 0.128], ["Se", "16e", 0.6251, 0.6251, 0.6251]], "relaxed_in": "r²SCAN", "starting_structure": "an ordered model of a disordered alloy, made by putting other elements into a structure from the Materials Project or the Crystallography Open Database and relaxing it with the learned potential PET-OMat"}, "values": {"host_band_gap_eV": 2.49, "stable_charges": [1, -1], "transition_levels": [{"charges": "+1/-1", "above_valence_band_eV": 1.61, "below_conduction_band_eV": 0.88}], "formation_energy_with_fermi_level_at_valence_band_top_eV": {"+1": 0.73, "-1": 3.95}, "formation_energy_with_fermi_level_in_mid_gap_eV": 1.97, "growth_for_these_energies": {"favours_the_defect": "most", "chemical_potentials_from_elements_at_0_K_eV": {"H": -0.71}, "in_equilibrium_with": ["H₂ gas at 1000 K and 1 bar"]}}, "ground_state": {"method": "r²SCAN", "program": "our DFT code", "energy_above_hull_meV_per_atom": 9, "magnetic_order": "none"}, "notes_on_the_results": {"notes": ["Charges from +1 to −1 were calculated, in a supercell of 64 atoms whose images lie 11.4 Å apart. There, at one mean-value k-point, away from Γ, VASP relaxed 19 defect structures with PBEsol, and then, with r²SCAN, the best at each charge that the defect held. A relaxation stops, often at its first step in the second functional, once it is predicted to gain under 4 meV more in the first or 8 meV in the second, and that gain is counted. One that runs out of steps may have up to 50 meV left. The size correction (after Kumagai and Oba) uses a static permittivity of 9.1.", "Aligned by the mean electrostatic potential, HSE06's valence-band top lies 0.33 eV below r²SCAN's, and its conduction-band bottom 0.20 eV above r²SCAN's, whose gap is 1.95 eV with the supercell's settings. Unless it is said below, a deep level stays put while those edges move, so its depth changes by that edge's shift.", "With r²SCAN, VASP also relaxed the states that are stable or nearly so in a larger supercell, of 128 atoms whose images lie 16.1 Å apart, and corrected them likewise. That changed their energies by 0.00 eV at +1, +0.03 eV at 0, −0.10 eV at 0 with the electron trapped and +0.06 eV at −1. The results include those changes, while the structures, the relaxation that follows a capture and any other state's energy are the first cell's. Counting from the valence-band top, the first cell alone gave (+1/−1) at 1.58 eV.", "The level (+1/−1) takes more than one electron at once (negative U), and there the charge 0 lies 0.34 eV higher with its electron self-trapped (and its self-interaction taken out).", "At a charge of +1, it has 1 Se at 1.50 Å. At a charge of −1, it has 1 Zn at 1.65 Å and 1 Mg at 1.93 Å, and one Zn atom has moved 0.8 Å towards it.", "The following capture's numbers are only for information, and aren't settled, since one of its two states is never stable. At a charge of 0 the defect can capture a hole from the valence-band top, which frees 1.95 eV. The atoms then move, by 4.3 amu^½ Å in mass-weighted distance, and give 0.92 eV to phonons, so the emission peaks at 1.03 eV. Of that relaxation, 0.08 eV is the correction for the cell's size, mostly for the ions' polarisation beyond it. The motion and its forces are only those within the cell. By the forces that set off that motion, the phonons' mean energy is 135 meV, and so the Huang–Rhys factor is 6.8. That makes the band 0.83 eV wide at half its height in the cold, and 0.83 eV at 300 K. The two states' parabolas cross 0.29 eV up, which is the classical barrier to capture without light. Any error in HSE06's gap passes into these energies. This capture is at the level (+1/0), 1.95 eV above the valence-band top and 0.54 eV below the conduction-band bottom. That isn't among the levels above, since the state at a charge of 0 misses being stable by 0.34 eV where it comes nearest. In that state the electron traps itself. 37% of its orbital is on one Se, with 20% on one Zn and 12% on one H nearby. The Se's bond to H, of 1.50 Å, lengthens by 0.31 Å, its 2 bonds to Zn, of 2.51 Å, shorten by 0.09 Å, and its bond to Mg, of 2.59 Å, shortens by 0.09 Å. The Se moves 0.26 Å relative to those neighbours.", "With the Fermi level at the valence-band top, the formation energy is 2.68 eV at a charge of 0. By these runs that charge is never stable."]}, "run_times": {"this_property": ["Our DFT code, r²SCAN single point (16 atoms, 3×3×3 k-mesh): 11 s on 4 vCPUs (AMD EPYC).", "Our DFT code, HSE06 single point with band energies (16 atoms, 3×3×3 k-mesh, bands at 1 k-point): 47 s on 16 vCPUs (AMD EPYC).", "Our DFT code, r²SCAN single point with band energies (16 atoms, 4×4×4 k-mesh, bands at 4 k-points): 15 s on 4 vCPUs (AMD EPYC).", "Our DFT code, r²SCAN DFPT Γ-point phonons, permittivity and Born charges with their ground state (16 atoms, 4×4×4 k-mesh, further k-points of its own for the field's response): 81 s on 16 vCPUs (AMD EPYC).", "pydefect, finite-size charge corrections, 26 runs: 2 to 3 s each on 4 vCPUs (AMD EPYC), summing to 63 s.", "Its runs, timed or not, include those on the perfect crystal, and any on an element, but not those behind its hull of competing phases."]}}